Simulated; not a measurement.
{"formula": "Sr2Mg(BO3)2", "space_group": "R-3m", "property": "Seebeck coefficient against doping and temperature", "of": {"carriers": "holes"}, "method": {"name": "Boltzmann equation at a constant relaxation time, on HSE06's bands with spin–orbit coupling, as our own script fitted them to its levels and r²SCAN's", "program": "The DFT code and BoltzTraP2 26.3.1", "known_error": "In our only tests with gaps over 1 eV in r²SCAN, on three oxides and TiCoSb, whose gaps reach 2.2 eV, it fell short of all 14 measured coefficients, typically by a third."}, "notes": ["BoltzTraP2 interpolated the bands from 98 k-points that symmetry leaves distinct, and misses further points near the edges by about 1 meV.", "Each mass is that of one parabolic band with as many holes and the same conductivity or Seebeck coefficient.", "The values without an axis are for grains of all orientations side by side.", "While one sign of carrier conducts, the coefficient depends on how the relaxation time changes with energy, and not on its length. The second set of values has scattering in proportion to the density of states, which in doped crystals missed measurements by more, nearly always falling short, and sometimes had the wrong sign.", "The highest power factor is sought among the dopings of 10¹⁷ to 10²¹ per cm³ that give the coefficient the carriers' own sign, and leave the Fermi level within 0.5 eV of the gap.", "Doping only moves the Fermi level in the static crystal's bands, which is crude at 10²¹ per cm³. Phonon drag and polarons are left out, and whether the crystal can be so doped or so heated isn't calculated.", "The remaining notes are on the crystal's structure and ground state.", "The gap in r²SCAN is typically 20 to 30% too narrow, by our tests."], "caution": "The crystal's structure or ground state is in some doubt; see the notes after the results.", "structure": {"cell": {"a": 5.189, "c": 15.957}, "sites": [["Sr", "6c", 0, 0, 0.2207], ["Mg", "3a", 0, 0, 0], ["B", "6c", 0, 0, 0.4145], ["O", "18h", 0.1534, 0.8466, 0.5858]], "relaxed_in": "r²SCAN", "starting_structure": "a calculated one from the Open Quantum Materials Database"}, "values": {"net_doping_per_cm3": [1e+18, 1e+19, 1e+20, 1e+21], "seebeck_coefficient_microvolt_per_K": {"300 K": [547, 350, 166, 47], "600 K": [640, 442, 249, 93], "900 K": [697, 499, 304, 132]}, "seebeck_coefficient_with_scattering_by_density_of_states_microvolt_per_K": {"300 K": [492, 297, 121, 18], "600 K": [582, 384, 194, 42], "900 K": [633, 435, 241, 69]}, "seebeck_coefficient_by_axis_microvolt_per_K": {"a": {"300 K": [547, 350, 166, 48], "600 K": [640, 442, 250, 94], "900 K": [697, 499, 304, 133]}, "c": {"300 K": [546, 349, 164, 39], "600 K": [634, 436, 243, 82], "900 K": [689, 491, 296, 126]}}, "conductivity_over_relaxation_time_1e18_per_ohm_m_s": {"300 K": [0.023, 0.23, 2.3, 19], "600 K": [0.021, 0.21, 2.1, 18], "900 K": [0.019, 0.19, 1.9, 16]}, "conductivity_over_relaxation_time_by_axis_1e18_per_ohm_m_s": {"a": {"300 K": [0.032, 0.32, 3.1, 26], "600 K": [0.029, 0.29, 2.9, 25], "900 K": [0.027, 0.27, 2.6, 23]}, "c": {"300 K": [0.0054, 0.054, 0.52, 4.0], "600 K": [0.0048, 0.048, 0.47, 3.7], "900 K": [0.0042, 0.042, 0.41, 3.3]}}, "fermi_level_below_the_valence_band_top_eV": {"300 K": [-0.1, -0.04, 0.04, 0.21], "600 K": [-0.26, -0.14, -0.01, 0.2], "900 K": [-0.44, -0.26, -0.07, 0.17]}, "conductivity_mass_in_electron_masses": {"300 K": [1.2, 1.2, 1.2, 1.5], "600 K": [1.3, 1.3, 1.4, 1.6], "900 K": [1.5, 1.5, 1.5, 1.7]}, "seebeck_mass_in_electron_masses": {"300 K": [1.5, 1.5, 1.5, 1.6], "600 K": [1.6, 1.6, 1.6, 1.6], "900 K": [1.6, 1.6, 1.6, 1.7]}, "highest_power_factor_over_relaxation_time_1e10_W_per_m_K2_s": {"300 K": 6.4, "600 K": 17, "900 K": 29}, "doping_at_that_power_factor_per_cm3": {"300 K": 2e+20, "600 K": 4e+20, "900 K": 8e+20}, "seebeck_coefficient_at_that_power_factor_microvolt_per_K": {"300 K": 137, "600 K": 141, "900 K": 147}, "gap_of_these_bands_eV": 6.19}, "ground_state": {"method": "r²SCAN", "program": "dft", "energy_above_hull_meV_per_atom": 14, "magnetic_order": "none"}, "notes_on_the_results": {"notes": ["The bands are r²SCAN's, corrected by a fit to HSE06's own levels at 48 k-points. Near the edges the fit misses a point that is left out of it by about 2 meV, on average.", "The bands have a gap of 6.19 eV, against a gap of 5.19 eV in r²SCAN with spin–orbit coupling.", "Within 0.3 eV of their top, the valence bands have maxima at Γ (one valley) and at the zone-boundary point k = (0, 0, 1.5) (one valley, 0.24 eV lower). Here k is in the reciprocal axes of the conventional cell. Valleys with a barrier of under 15 meV between them count as one.", "The remaining notes are on the crystal's structure and ground state.", "The crystal lies 14 meV per atom above another structure of this formula, a measured one (COD 2215221) in space group C2/m."]}, "run_times": {"this_property": ["r²SCAN+SOC single point with band energies, 4 runs (11 atoms, 108 k-points): from 7 s (bands at 22 k-points) to 14 s (bands at 60 k-points) on 16 vCPUs (Intel Xeon), summing to 40 s.", "Gaussian-process model of a hybrid's correction to the bands, 3 runs: 1 to 2 s each on 4 vCPUs (AMD EPYC), summing to 4 s.", "HSE06+SOC single point with band energies, 2 runs (11 atoms, 50 k-points, light settings): 81 s (bands at 21 k-points) and 84 s (bands at 17 k-points) on 16 vCPUs (Intel Xeon).", "BoltzTraP2, band interpolation and Boltzmann transport (11 atoms, 11 bands, 98 irreducible k-points): 9 s on 4 vCPUs (AMD EPYC).", "BoltzTraP2, band interpolation and search for valleys (11 atoms, 11 bands, 98 irreducible k-points): 3 s on 4 vCPUs (AMD EPYC).", "Together these used 56 vCPU-minutes."]}}